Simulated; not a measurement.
{"material": "amorphous SiO₂/largely crystalline HfO₂ with an oxide layer of 75% La and 25% Ba", "family": "dipole layers between amorphous silica and largely crystalline hafnia", "design": {"dopant": "La", "codopant": "Ba", "share": 25}, "added_cations_1e14_per_cm2": {"Ba": 1.81, "La": 5.44}, "method": "Learned potentials made this structure. NEP89 quenched the two films, and PET-MAD relaxed them, and then, with every mass set to 25 u, melted the middle of the stack at 5000 K, held it at 3200 K for 4.5 ps, cooled it to 1400 K in 9 ps and then to 100 K, and relaxed it. r²SCAN at 500 eV (PAW, Γ point, dipole correction) then relaxed it for up to 12 steps, towards 0.12 eV/Å. Atoms tagged 0 stayed where the potentials put them, and those tagged 2 moved as one body. The undoped stacks' and crystalline oxides' values were calculated beforehand in the DFT code, with the same PAW files. A threshold shift is the vacuum step of a blank, which is the same stack with a layer of HfO₂, less this stack's.", "check_against_measurements": "This method missed its check: for six elements, differences between mean shifts were 0.32 V off, where 0.25 was allowed and predicting no change gives 0.44. That supports a large change's direction, and not its size. The other quantities are unchecked. No measured shift was compared for Ba.", "limits": "There is no silicon channel, gate metal or fixed charge, and the layer was put at the interface by hand. The potentials have no explicit long-range electrostatics. PET-MAD's energies favour large dipoles more than r²SCAN's do, so it probably exaggerates differences between layers. The slab's free faces can set its gap. The melt's height is fixed by an assumed volume for each oxide, which the added thickness mostly repeats.", "note": "This is one small glass. Its step scatters from glass to glass by 0.6 to 1.2 V, depending on the layer, so only the mean of many is a prediction. A state's shares are as the DFT code divides it among the atoms, and another division would give other shares.", "zero_of_the_shifts": "The blank only adds HfO₂ to HfO₂, which should shift nothing, yet its vacuum step lies 0.26 ± 0.05 V from that of the stack with no layer, for an unknown cause. So the zero of these shifts is unsure by about that much, and those from the blank were mostly more negative than the measured ones.", "threshold_shift_of_all_cells_V": {"mean": -0.888, "standard_error": 0.074, "cells": 128, "mean_from_the_stack_with_no_layer": -0.624}, "r2SCAN": {"vacuum_step_hafnia_less_silica_eV": 0.147, "slab_gap_eV": 3.579, "highest_filled_state_shares": {"Si": 0.0, "O": 0.95, "Hf": 0.05, "La": 0.0, "Ba": 0.0}, "lowest_empty_state_shares": {"Si": 0.31, "O": 0.62, "Hf": 0.0, "La": 0.02, "Ba": 0.04}, "threshold_shift_V": -0.998, "largest_force_left_eV_per_angstrom": 0.372, "dopants": {"Ba": {"effective_coordination_number": 4.95, "oxygen_bond_angstrom": 2.663, "share_of_its_oxygens_on_Si": 0.38, "share_of_its_oxygens_on_Hf": 0.62}, "La": {"effective_coordination_number": 5.43, "oxygen_bond_angstrom": 2.434, "share_of_its_oxygens_on_Si": 0.35, "share_of_its_oxygens_on_Hf": 0.73}}, "Si_O_Si_bridges": 43, "oxygens_on_one_Si": 10, "O_O_bonds": 0}, "structure_from_the_learned_potentials": {"cell_angstrom": [10.5, 10.5, 30.0], "elements": "Si O Si O O O O O O Si O O O O Si Si O Si O Si O O O O Si O Si Si O O Si O O Si Si Si O O O Si O Si O O O Si Si Si Si O O O O O O O O O O O Si Si O O Si O O Si O O O O O O O Hf Hf O O Hf O O O Hf O O Hf O Hf O O Hf O Hf O O Hf Hf O O Hf O O Hf O O O O Hf Hf Hf O O O O O Hf O Hf O O O O O O O O Hf Hf O O O Hf Hf Hf O O O O O O Hf Hf O O O O La O La O O La La Ba La O O Ba O La O O", "tags": "0001010000110101000111100111100111110110010100100001100100011101111000111121211111212121212121111122121121212222111221222221121112212212122212221111111111111111111", "positions_angstrom": [[9.522, 5.212, 6.618], [1.116, 10.161, 7.829], [8.882, 2.516, 6.612], [2.979, 1.979, 12.396], [2.77, 6.05, 5.786], [0.471, 3.005, 14.38], [8.828, 3.955, 5.835], [6.67, 3.954, 9.185], [2.35, 8.626, 5.904], [1.227, 9.735, 6.239], [0.342, 8.224, 12.509], [8.593, 7.128, 13.493], [7.623, 1.512, 6.345], [4.555, 8.339, 10.222], [9.323, 7.994, 6.558], [3.193, 4.56, 9.355], [2.025, 3.406, 5.524], [4.542, 7.228, 9.069], [2.175, 1.933, 7.574], [3.699, 1.08, 11.277], [9.675, 1.213, 13.094], [0.146, 1.334, 9.324], [1.702, 4.386, 9.97], [5.944, 7.46, 8.25], [6.15, 8.318, 6.87], [3.858, 10.084, 12.01], [9.204, 8.04, 12.348], [10.038, 8.018, 9.646], [2.776, 0.796, 9.909], [8.635, 5.38, 7.986], [1.447, 2.0, 6.117], [8.368, 1.058, 10.808], [5.252, 1.629, 10.908], [8.296, 0.573, 12.411], [9.904, 2.874, 13.179], [0.346, 4.462, 10.882], [1.71, 0.561, 5.396], [4.153, 3.319, 9.653], [5.309, 8.053, 12.788], [3.375, 7.465, 6.354], [9.518, 6.581, 5.776], [1.685, 8.26, 15.514], [7.717, 8.217, 6.451], [4.128, 5.828, 9.806], [3.365, 7.484, 7.98], [2.111, 4.739, 6.5], [1.298, 7.24, 11.64], [8.258, 4.146, 8.961], [6.875, 0.624, 7.511], [3.033, 4.495, 7.795], [9.944, 7.774, 8.064], [7.043, 0.865, 13.361], [0.338, 3.195, 11.86], [5.924, 9.937, 6.963], [8.842, 2.826, 8.21], [9.896, 9.568, 9.992], [4.935, 7.755, 5.899], [0.576, 4.932, 6.998], [10.242, 9.147, 5.87], [1.031, 7.499, 10.056], [9.239, 0.462, 9.534], [5.586, 2.605, 9.603], [5.98, 1.523, 8.503], [9.028, 7.369, 10.808], [4.151, 8.458, 11.784], [8.515, 3.603, 13.304], [8.492, 9.471, 12.416], [1.67, 0.915, 8.727], [10.326, 1.927, 6.24], [8.086, 10.448, 8.356], [9.331, 4.467, 10.213], [2.823, 7.517, 12.033], [0.297, 9.135, 19.423], [2.938, 9.039, 14.821], [1.473, 4.67, 24.599], [1.89, 6.107, 17.436], [8.478, 6.115, 23.069], [5.308, 3.521, 16.624], [6.846, 1.541, 18.511], [10.232, 7.535, 20.379], [8.348, 8.404, 20.474], [0.305, 3.566, 19.47], [6.721, 2.28, 22.593], [10.016, 2.032, 20.48], [1.466, 2.227, 24.536], [8.313, 0.975, 20.929], [3.222, 3.523, 24.175], [4.456, 2.487, 19.239], [6.723, 3.53, 24.18], [3.038, 2.136, 15.324], [4.976, 9.921, 24.596], [3.238, 0.988, 20.121], [10.22, 7.522, 22.578], [3.315, 7.61, 20.524], [6.298, 8.346, 15.801], [1.392, 1.158, 20.93], [9.048, 4.836, 18.998], [5.258, 5.302, 15.829], [6.726, 10.249, 22.782], [8.479, 9.927, 24.594], [0.312, 9.927, 17.561], [3.226, 4.994, 22.784], [3.393, 9.492, 19.772], [4.03, 2.047, 17.128], [10.222, 10.249, 22.772], [8.732, 5.991, 20.823], [3.221, 2.272, 22.588], [0.042, 6.334, 18.585], [4.976, 0.864, 23.074], [10.226, 8.776, 24.162], [1.474, 0.861, 23.061], [10.215, 2.276, 22.582], [2.381, 1.334, 18.224], [8.187, 3.389, 20.084], [0.444, 1.117, 16.323], [8.474, 2.234, 24.545], [4.976, 6.112, 23.072], [2.024, 4.142, 17.123], [3.227, 8.775, 24.166], [6.736, 7.528, 22.587], [3.23, 7.521, 22.583], [3.228, 10.245, 22.775], [4.97, 4.673, 24.604], [4.655, 4.837, 14.038], [3.151, 6.715, 18.82], [1.475, 7.479, 24.531], [5.001, 6.5, 20.929], [0.641, 2.714, 17.585], [6.89, 7.018, 20.223], [8.486, 7.484, 24.544], [6.725, 5.0, 22.79], [5.128, 0.849, 20.984], [8.474, 0.868, 23.067], [1.475, 6.107, 23.065], [6.379, 2.289, 20.195], [4.969, 2.23, 24.549], [9.027, 9.224, 17.218], [4.981, 7.48, 24.542], [8.475, 4.678, 24.6], [10.225, 4.994, 22.78], [10.04, 1.116, 18.668], [6.731, 8.777, 24.172], [10.221, 3.524, 24.171], [1.477, 9.921, 24.586], [0.776, 5.701, 11.904], [1.527, 6.743, 20.98], [1.334, 6.668, 15.478], [8.365, 7.358, 15.908], [7.449, 5.986, 18.517], [2.604, 3.87, 13.888], [7.155, 5.473, 15.384], [9.474, 3.825, 17.238], [5.446, 9.838, 14.345], [7.818, 10.053, 19.023], [6.865, 5.456, 12.659], [1.443, 0.609, 14.319], [6.048, 8.405, 19.07], [1.871, 8.488, 17.173], [7.725, 2.68, 15.815], [3.829, 6.496, 16.463], [4.42, 8.625, 17.46], [4.883, 0.367, 16.59], [0.367, 9.184, 15.287]]}, "structure_after_r2SCAN": {"cell_angstrom": [10.5, 10.5, 30.0], "elements": "Si O Si O O O O O O Si O O O O Si Si O Si O Si O O O O Si O Si Si O O Si O O Si Si Si O O O Si O Si O O O Si Si Si Si O O O O O O O O O O O Si Si O O Si O O Si O O O O O O O Hf Hf O O Hf O O O Hf O O Hf O Hf O O Hf O Hf O O Hf Hf O O Hf O O Hf O O O O Hf Hf Hf O O O O O Hf O Hf O O O O O O O O Hf Hf O O O Hf Hf Hf O O O O O O Hf Hf O O O O La O La O O La La Ba La O O Ba O La O O", "tags": "0001010000110101000111100111100111110110010100100001100100011101111000111121211111212121212121111122121121212222111221222221121112212212122212221111111111111111111", "positions_angstrom": [[9.522, 5.212, 6.618], [1.116, 10.161, 7.829], [8.882, 2.516, 6.612], [3.024, 1.98, 12.381], [2.77, 6.05, 5.786], [0.79, 2.822, 14.192], [8.828, 3.955, 5.835], [6.67, 3.954, 9.185], [2.35, 8.626, 5.904], [1.227, 9.735, 6.239], [0.296, 8.141, 12.464], [8.516, 7.083, 13.46], [7.623, 1.512, 6.345], [4.468, 8.384, 10.165], [9.323, 7.994, 6.558], [3.2, 4.563, 9.355], [2.025, 3.406, 5.524], [4.542, 7.228, 9.069], [2.175, 1.933, 7.574], [3.713, 1.08, 11.277], [9.883, 1.012, 12.979], [0.142, 1.319, 9.3], [1.697, 4.428, 9.916], [5.944, 7.46, 8.25], [6.15, 8.318, 6.87], [3.807, 10.064, 12.002], [9.169, 7.963, 12.316], [10.035, 7.994, 9.65], [2.787, 0.791, 9.893], [8.635, 5.38, 7.986], [1.447, 2.0, 6.117], [8.39, 1.042, 10.798], [5.269, 1.615, 10.896], [8.418, 0.514, 12.389], [10.161, 2.668, 13.068], [0.361, 4.399, 10.858], [1.71, 0.561, 5.396], [4.154, 3.314, 9.643], [5.353, 7.983, 12.606], [3.375, 7.465, 6.354], [9.518, 6.581, 5.776], [1.943, 8.008, 15.275], [7.717, 8.217, 6.451], [4.156, 5.822, 9.791], [3.365, 7.484, 7.98], [2.111, 4.739, 6.5], [1.273, 7.162, 11.623], [8.258, 4.146, 8.961], [6.875, 0.624, 7.511], [3.033, 4.495, 7.795], [9.944, 7.774, 8.064], [7.2, 0.786, 13.387], [0.405, 3.036, 11.66], [5.924, 9.937, 6.963], [8.842, 2.826, 8.21], [9.902, 9.546, 9.986], [4.935, 7.755, 5.899], [0.576, 4.932, 6.998], [10.242, 9.147, 5.87], [1.02, 7.45, 10.038], [9.247, 0.44, 9.532], [5.583, 2.601, 9.605], [5.98, 1.523, 8.503], [8.996, 7.326, 10.76], [4.11, 8.452, 11.744], [8.76, 3.363, 13.237], [8.452, 9.395, 12.35], [1.67, 0.915, 8.727], [10.326, 1.927, 6.24], [8.086, 10.448, 8.356], [9.312, 4.448, 10.22], [2.793, 7.496, 12.008], [0.268, 8.807, 19.025], [3.298, 8.718, 14.729], [1.672, 4.285, 24.321], [2.028, 5.918, 17.241], [8.678, 5.73, 22.79], [5.464, 3.418, 16.44], [6.969, 1.235, 18.235], [10.382, 7.234, 20.111], [8.488, 8.064, 20.23], [0.529, 3.244, 19.26], [6.921, 1.894, 22.315], [10.222, 1.666, 20.204], [1.666, 1.841, 24.258], [8.515, 0.613, 20.637], [3.421, 3.137, 23.897], [4.72, 2.276, 19.115], [6.922, 3.144, 23.901], [3.306, 1.937, 15.352], [5.176, 9.536, 24.317], [3.44, 0.716, 19.9], [10.419, 7.137, 22.3], [3.528, 7.324, 20.274], [6.382, 7.489, 15.752], [1.575, 0.771, 20.656], [9.271, 4.467, 18.797], [5.618, 5.285, 15.669], [6.926, 9.864, 22.504], [8.678, 9.542, 24.315], [0.395, 9.646, 17.163], [3.426, 4.608, 22.505], [3.556, 9.206, 19.488], [4.491, 1.767, 17.017], [10.422, 9.863, 22.494], [8.937, 5.656, 20.554], [3.42, 1.887, 22.309], [0.156, 6.054, 18.295], [5.176, 0.478, 22.795], [10.426, 8.391, 23.883], [1.673, 0.475, 22.782], [10.414, 1.891, 22.303], [2.71, 1.179, 18.014], [8.393, 3.032, 19.865], [0.681, 0.881, 16.077], [8.674, 1.849, 24.267], [5.176, 5.726, 22.794], [2.066, 3.987, 16.778], [3.427, 8.389, 23.887], [6.936, 7.142, 22.308], [3.429, 7.135, 22.305], [3.428, 9.86, 22.497], [5.17, 4.288, 24.325], [4.996, 4.787, 13.899], [3.381, 6.446, 18.563], [1.675, 7.094, 24.253], [5.187, 6.154, 20.658], [0.894, 2.427, 17.351], [7.062, 6.678, 19.951], [8.685, 7.098, 24.266], [6.925, 4.615, 22.512], [5.336, 0.47, 20.711], [8.673, 0.482, 22.789], [1.675, 5.722, 22.786], [6.602, 1.939, 19.996], [5.168, 1.844, 24.271], [9.088, 8.989, 16.759], [5.181, 7.095, 24.264], [8.675, 4.292, 24.322], [10.424, 4.609, 22.501], [10.242, 0.809, 18.367], [6.931, 8.392, 23.893], [10.421, 3.138, 23.893], [1.676, 9.536, 24.308], [0.731, 5.635, 11.888], [1.718, 6.484, 20.668], [1.46, 6.438, 15.201], [8.714, 6.731, 15.918], [7.694, 5.653, 18.217], [2.848, 3.965, 14.338], [7.531, 5.004, 15.179], [9.687, 3.513, 17.035], [5.978, 9.364, 14.279], [8.01, 9.709, 18.747], [7.118, 5.127, 12.518], [1.884, 0.5, 14.131], [6.207, 8.058, 18.821], [2.002, 8.171, 16.956], [7.878, 2.371, 15.657], [3.855, 6.111, 16.168], [4.53, 8.317, 17.237], [5.249, 0.031, 16.309], [0.718, 9.028, 15.028]]}, "run_times": ["melt and quench of 2 cells with the learned potential PET-MAD, 64 runs (163 atoms): 2,052 to 6,384 s each on 4 vCPUs (AMD EPYC, Intel Xeon).", "r²SCAN relaxation, 128 runs (163 atoms): 150 to 1,364 s each on 16 vCPUs (AMD EPYC, Intel Xeon).", "HSE06 single point, 4 runs (163 atoms): 572 to 714 s each on 16 vCPUs (AMD EPYC)."]}